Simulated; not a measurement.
{"series": "Core levels of the products of the adsorption of O2 on the metals, nitrides and oxides that meet in selective deposition", "what_changes": "the surface", "about": "These values are gathered from the members' own records, and the series may have further members that aren't given here. A pair of members is compared in the methods that have both. The methods disagree on it if two put it in opposite orders, each by more than any stated margin, and it's otherwise too close to tell if one is within that margin. Signs are counted likewise. A percentage is null where the mean size is within the margin. Agreement between methods doesn't show that they're right.", "quantities": [{"quantity": "O 1s binding energy from the Fermi level, in eV", "methods_and_checks": ["Plane-wave PAW DFT in VASP 6.6.1, as the difference of total energies with and without a core hole, corrected on a surface for the hole's periodic images. Each functional takes the same structure, which r²SCAN+rVV10 in our DFT code relaxed, mostly from a learned potential's proposal. Each element's binding energies are tied to one measured line, so the functionals' agreement on their size shows little, and it's their changes between members that test them. The runs have a frozen core, and on our test molecules r²SCAN's 2p shifts of Al, Si, P and S were on average 6 to 7% larger than all-electron PySCF's, by up to 0.6 eV, and some metals' were off by as large a share or more. A small shift whose initial- and final-state parts nearly cancel can be off by a larger one. A member with unlike atoms of an element gives the sort that its note names. Unless the quantity names an element, that atom can be of another element from one member to the next, as the one that binds comes first. Outside metals each face has its own zero, its vacuum level, so a change of binding energy between faces includes that of their potentials, and spectra wouldn't show it as it stands. Members can differ in their site and coverage, and their own records have the known errors."], "members": [{"member": "bare Co(0001)", "note": "1s of O, bonded to 3 Co of the surface", "r²SCAN": 529.2, "RPBE": 529.5, "PBEsol": 529.73}, {"member": "bare Ru(0001)", "note": "1s of O, bonded to 3 Ru of the surface", "r²SCAN": 530.15, "RPBE": 530.27, "PBEsol": 530.49}, {"member": "Ru(0001), with a quarter layer of O in hcp hollows (2×2)", "note": "1s of O, bonded to 3 Ru of the surface", "r²SCAN": 529.86, "RPBE": 530.02, "PBEsol": 530.25}, {"member": "bare W(110)", "note": "1s of O, bonded to 3 W of the surface; its sort is unchecked against measurements", "r²SCAN": 530.5, "RPBE": 530.58, "PBEsol": 530.77}, {"member": "TiN(111), with a full layer of O in the places of the next N, and H on one O in three", "note": "1s of O in HO2, bonded to H and O, and to Ti of the surface; its sort is unchecked against measurements", "r²SCAN": 533.34, "RPBE": 533.19, "PBEsol": 533.26}], "agreement": {"margin": 0.1, "all methods": {"on_each_member's_sign": {"agree": 5, "disagree": 0}, "on_each_pair's_order": {"agree": 10, "disagree": 0}}, "RPBE against r²SCAN": {"on_each_member's_sign": {"agree": 5, "disagree": 0}, "on_each_pair's_order": {"agree": 10, "disagree": 0}, "mean_difference": 0.102, "mean_absolute_difference_as_percent_of_the_mean_size": 0.0, "mean_absolute_difference_in_changes_between_members_as_percent_of_their_mean_size": 11.0}, "PBEsol against r²SCAN": {"on_each_member's_sign": {"agree": 5, "disagree": 0}, "on_each_pair's_order": {"agree": 10, "disagree": 0}, "mean_difference": 0.29, "mean_absolute_difference_as_percent_of_the_mean_size": 0.1, "mean_absolute_difference_in_changes_between_members_as_percent_of_their_mean_size": 15.0}}}, {"quantity": "shift from the substrate's own line, of a surface atom that the species has changed, in eV", "methods_and_checks": ["Plane-wave PAW DFT in VASP 6.6.1, as the difference of total energies with and without a core hole, corrected on a surface for the hole's periodic images. Each functional takes the same structure, which r²SCAN+rVV10 in our DFT code relaxed, mostly from a learned potential's proposal. Each element's binding energies are tied to one measured line, so the functionals' agreement on their size shows little, and it's their changes between members that test them. The runs have a frozen core, and on our test molecules r²SCAN's 2p shifts of Al, Si, P and S were on average 6 to 7% larger than all-electron PySCF's, by up to 0.6 eV, and some metals' were off by as large a share or more. A small shift whose initial- and final-state parts nearly cancel can be off by a larger one. A member with unlike atoms of an element gives the sort that its note names. Unless the quantity names an element, that atom can be of another element from one member to the next, as the one that binds comes first. Outside metals each face has its own zero, its vacuum level, so a change of binding energy between faces includes that of their potentials, and spectra wouldn't show it as it stands. Members can differ in their site and coverage, and their own records have the known errors."], "members": [{"member": "bare Co(0001)", "note": "2p3/2 of surface Co bonded to 9 Co, and to O of the species; its own record has a doubt", "r²SCAN": 0.03, "RPBE": 0.03, "PBEsol": 0.02}, {"member": "bare Ru(0001)", "note": "3d5/2 of surface Ru bonded to 9 Ru, and to O of the species", "r²SCAN": -0.03, "RPBE": -0.04, "PBEsol": -0.03}, {"member": "Ru(0001), with a quarter layer of O in hcp hollows (2×2)", "note": "3d5/2 of surface Ru bonded to O and 9 Ru, and to O of the species", "r²SCAN": 0.35, "RPBE": 0.32, "PBEsol": 0.33}, {"member": "bare W(110)", "note": "4f7/2 of surface W bonded to 10 W, and to O of the species; its sort is unchecked against measurements", "r²SCAN": 0.04, "RPBE": 0.02, "PBEsol": 0.03}, {"member": "TiN(111), with a full layer of O in the places of the next N, and H on one O in three", "note": "2p3/2 of surface Ti bonded to 3 O, and to 2 O of the species; its sort is unchecked against measurements", "r²SCAN": 1.24, "RPBE": 1.1, "PBEsol": 1.05}, {"member": "amorphous SiO₂ with 4.1 Si–CH₃ per nm²", "note": "2p3/2 of surface Si bonded to 3 O, and to O of the species; its sort is unchecked against measurements", "r²SCAN": -0.03, "HSE06": 0.01, "PBEsol": -0.02}, {"member": "α-cristobalite SiO₂(101) with 2.4 OSiMe₃ and 2.4 OH per nm²", "note": "2p3/2 of surface Si bonded to O and 2 C, and to O of the species; its sort is unchecked against measurements", "r²SCAN": -1.2, "HSE06": -1.18, "PBEsol": -1.06}], "agreement": {"margin": 0.1, "all methods": {"on_each_member's_sign": {"agree": 3, "disagree": 0, "too_close_to_tell": 4}, "on_each_pair's_order": {"agree": 15, "disagree": 0, "too_close_to_tell": 6}}, "PBEsol against r²SCAN": {"on_each_member's_sign": {"agree": 3, "disagree": 0, "too_close_to_tell": 4}, "on_each_pair's_order": {"agree": 15, "disagree": 0, "too_close_to_tell": 6}, "mean_difference": -0.0114, "mean_absolute_difference_as_percent_of_the_mean_size": 13.0, "mean_absolute_difference_in_changes_between_members_as_percent_of_their_mean_size": 13.0}, "RPBE against r²SCAN": {"on_each_member's_sign": {"agree": 2, "disagree": 0, "too_close_to_tell": 3}, "on_each_pair's_order": {"agree": 7, "disagree": 0, "too_close_to_tell": 3}, "mean_difference": -0.04, "mean_absolute_difference_as_percent_of_the_mean_size": 11.8, "mean_absolute_difference_in_changes_between_members_as_percent_of_their_mean_size": 10.5}, "HSE06 against r²SCAN": {"on_each_member's_sign": {"agree": 1, "disagree": 0, "too_close_to_tell": 1}, "on_each_pair's_order": {"agree": 1, "disagree": 0}, "mean_difference": 0.03, "mean_absolute_difference_as_percent_of_the_mean_size": 4.9, "mean_absolute_difference_in_changes_between_members_as_percent_of_their_mean_size": 1.7}}}, {"quantity": "O 1s binding energy from the clean face's vacuum level, in eV", "methods_and_checks": ["Plane-wave PAW DFT in VASP 6.6.1, as the difference of total energies with and without a core hole, corrected on a surface for the hole's periodic images. Each functional takes the same structure, which r²SCAN+rVV10 in our DFT code relaxed, mostly from a learned potential's proposal. Each element's binding energies are tied to one measured line, so the functionals' agreement on their size shows little, and it's their changes between members that test them. The runs have a frozen core, and on our test molecules r²SCAN's 2p shifts of Al, Si, P and S were on average 6 to 7% larger than all-electron PySCF's, by up to 0.6 eV, and some metals' were off by as large a share or more. A small shift whose initial- and final-state parts nearly cancel can be off by a larger one. A member with unlike atoms of an element gives the sort that its note names. Unless the quantity names an element, that atom can be of another element from one member to the next, as the one that binds comes first. Outside metals each face has its own zero, its vacuum level, so a change of binding energy between faces includes that of their potentials, and spectra wouldn't show it as it stands. Members can differ in their site and coverage, and their own records have the known errors."], "members": [{"member": "amorphous SiO₂ with 4.1 Si–CH₃ per nm²", "note": "1s of O in O2, bonded to O, and to C of the surface; its own record has a doubt; its sort is unchecked against measurements. Its energy was slow to settle, probably as electrons drifted into a level that the hole pulls down, so every functional's value may include some or all of that transfer.", "HSE06": 539.33, "PBEsol": 539.27}, {"member": "α-cristobalite SiO₂(101) with 2.4 OSiMe₃ and 2.4 OH per nm²", "note": "1s of O in O2, bonded to O, and to C of the surface; its own record has a doubt; its sort is unchecked against measurements. Its energy was slow to settle, probably as electrons drifted into a level that the hole pulls down, so every functional's value may include some or all of that transfer.", "HSE06": 539.08, "PBEsol": 539.05}]}]}